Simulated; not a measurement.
{"formula": "Zr3Te", "space_group": "I-4", "property": "dilute substitutional solute", "of": {"solute": "Sn"}, "method": {"name": "r²SCAN supercell, relaxed in a fixed cell and corrected for its strain", "program": "dft", "known_error": "In pure non-magnetic metals, plain r²SCAN missed 22 measured heats of solution by 0.13 eV on average and up to 0.5, 32 changes of volume by 0.6 Å³ and up to 3.8, with transition metals' the worst, and 18 bindings with a vacancy by 0.07 eV and up to 0.2, and all three heats at saturation were 0.3 to 0.7 eV too high; no compound was checked."}, "notes": ["One atom of Sn took the place of one of Te or Zr in a supercell of 48 atoms that repeats every 11.4 Å, and the atoms were relaxed in the fixed cell. Each of four unlike sites was calculated.", "An element's sites are numbered in the order in which the structure lists them.", "The values leave out spin–orbit coupling."], "structure": {"cell": {"a": 11.391, "c": 5.665}, "sites": [["Zr", "8g", 0.0196, 0.1414, 0.2278], ["Zr", "8g", 0.0823, 0.6031, 0.0386], ["Zr", "8g", 0.1856, 0.7172, 0.487], ["Te", "8g", 0.0329, 0.2113, 0.7265]], "relaxed_in": "r²SCAN", "starting_structure": "a calculated one from the Materials Project"}, "values": {"replaces": "Te", "heat_of_solution_from_its_element_eV": -1.71, "chemical_potential_of_the_replaced_atom_for_that_heat_from_its_element_eV": -2.31, "heat_of_solution_at_saturation_eV": -0.02, "change_of_volume_Å3_per_solute_atom": 1.9}, "ground_state": {"method": "r²SCAN", "program": "dft", "energy_above_hull_meV_per_atom": 0, "magnetic_order": "none"}, "notes_on_the_results": {"notes": ["Its heat of solution on Te is −1.71 eV, counted from grey Sn (space group Fd-3m), so dissolving it gives off heat. That is for the growth of the host that favours the solute most, with a chemical potential, counted from the element at 0 K, of −2.31 eV for Te, in equilibrium with elemental Zr. The heat would be 0.29 eV on Zr2, 0.35 eV on Zr3 and 1.27 eV on Zr1, in the growth that favours each. So those differences needn't be site preferences. The Sn prefers the site of Te to that of Zr2 by 2.08 eV where the host is grown poorest in Te, and the site of Te to that of Zr2 by 1.75 eV where it is poorest in Zr. At saturation the heat on Te is −0.02 eV, with chemical potentials, counted from the elements at 0 K, of −1.69 eV for Sn and −2.31 eV for Te, in equilibrium with elemental Zr and solid Zr₅Sn₃ from the Materials Project. With little or no cost even then, it may dissolve far beyond the dilute limit, or form a compound that isn't listed. r²SCAN puts grey tin about 0.1 eV too low beside the metal, which raises a heat that is counted from it.", "With the Sn on Te, relaxing moves the nearest atoms: 9 Zr by 0.01 Å outwards on average. The Sn ends 0.03 Å off the site, and as nearest neighbours has 9 Zr at 2.91 to 3.12 Å. By the cell's stress and the host's bulk modulus, each atom of Sn would swell the crystal by 1.9 Å³, or 8% of a mean atom's volume. This state has no moments, and no run started with one on the solute.", "On Zr2 the Sn would change the volume by +2.6 Å³, and has 8 Zr at 2.96 to 3.55 Å and 2 Te at 3.23 to 3.44 Å. On Zr3 it would change the volume by +1.2 Å³, and has 9 Zr at 2.96 to 3.51 Å and 3 Te at 3.12 to 3.42 Å. On Zr1 it would change the volume by +5.1 Å³, and has 8 Zr at 3.03 to 3.60 Å and 4 Te at 3.03 to 3.29 Å.", "No site between the atoms was calculated. Each cell was relaxed again after the Sn had been pushed 0.3 Å off its place, so that no symmetry could hold it. That gained no more than 0.02 eV. A lower form may still have been missed. Zero-point motion and the entropy of vibrations are left out."]}, "run_times": {"this_property": ["Choice of a supercell: 3 s on 16 vCPUs (AMD EPYC).", "r²SCAN single point (16 atoms, 375 k-points): 31 s on 16 vCPUs (AMD EPYC).", "r²SCAN single point, 10 runs: from 14 s (16 atoms, 375 k-points) to 3.9 min (48 atoms, 5×5×5 k-mesh) on 16 vCPUs (AMD EPYC), summing to 21 min.", "r²SCAN relaxation in a fixed cell, 12 runs (48 atoms, 16 k-points): from 49 s to 93 s (both of those: 4 steps) on 16 vCPUs (AMD EPYC), summing to 13 min.", "Together these used 9.3 vCPU-hours.", "Its runs, timed or not, include those on the perfect crystal, but not any shared ones behind its elements' energies and its competing phases."]}}